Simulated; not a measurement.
{"formula": "NH4NiGa2(PO4)3·2H2O", "space_group": "C2/c", "property": "magnetic ground state among collinear orders", "method": {"name": "r²SCAN+U (U = 2.4 eV on Ni)", "program": "dft", "known_error": "On oxides and halides with a U in our tests, it told rightly whether a magnet has a net moment or is an antiferromagnet in 158 of 184, missed measured ordered moments by 0.3 μB on average, and gave an order to 10 of 11 that really have none. Its competing phases and elements may have used one too. Put on one zero, their energies agreed within 0.13 meV per atom in nine of ten, but about one magnetic run in fifty ended in another state."}, "notes": ["The moments are spins alone, and a site's is that within a sphere whose radius is about 0.4 of its atom's shortest bond.", "In our tests on oxides of divalent Mn or Ni, the gap in r²SCAN with a U was mostly too narrow, by up to 1.8 eV."], "caution": "Some of these results are doubtful; see the notes after them.", "structure": {"cell": {"a": 13.309, "b": 10.105, "c": 8.89, "beta": 107.51}, "sites": [["N", "4e", 0, 0.127, 0.25], ["H", "8f", 0.0373, 0.1867, 0.3422], ["H", "8f", 0.0523, 0.0655, 0.2184], ["H", "8f", 0.1404, 0.2756, 0.0438], ["H", "8f", 0.1456, 0.1276, 0.9934], ["Ni", "4e", 0, 0.7754, 0.25], ["Ga", "8f", 0.171, 0.4261, 0.5683], ["P", "4e", 0, 0.5008, 0.25], ["P", "8f", 0.211, 0.1267, 0.6797], ["O", "8f", 0.0575, 0.4085, 0.3853], ["O", "8f", 0.073, 0.4012, 0.6994], ["O", "8f", 0.1001, 0.1011, 0.687], ["O", "8f", 0.0987, 0.2036, 0.9814], ["O", "8f", 0.2053, 0.4086, 0.1609], ["O", "8f", 0.2274, 0.0411, 0.5458], ["O", "8f", 0.2365, 0.2724, 0.657]], "relaxed_in": "r²SCAN+U (U = 2.4 eV on Ni)", "starting_structure": "a calculated one from the Materials Project"}, "values": {"magnetic_order": "ferromagnetic", "kind_of_order_is_decided_in_this_method": false, "net_moment_μB_per_formula_unit": 2.0, "magnetisation_T": 0.082, "site_moments_μB": {"Ni": 1.73}}, "ground_state": {"method": "r²SCAN+U", "program": "dft", "energy_above_hull_meV_per_atom": 0}, "notes_on_the_results": {"notes": ["The lowest orders that were compared lie within 1 meV per magnetic atom of each other, so in this method the crystal would order only below about 10 K, if at all, unless other pairs of spins couple more strongly.", "The magnetic order is undecided, since the lowest states are too close to rank with confidence. One of them has opposed spins and no net moment, and the values are for another.", "This is the lowest state found from ten collinear starts. With the full k-points, and relaxed only where that promised a gain, the best other state, in which the share of Ni–Ni pairs that are opposed is all at 6.35 Å and all at 6.82 Å, lies within 0.1 meV per Ni of it. The gap depends on the order: in r²SCAN+U and on the same k-points, another state, with opposed spins and no net moment, has a gap that is 0.05 eV wider."]}}